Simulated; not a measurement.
{"formula": "BaGeTeO6", "space_group": "P-31c", "property": "Seebeck coefficient against doping and temperature", "of": {"carriers": "electrons"}, "method": {"name": "Boltzmann equation at a constant relaxation time, on r²SCAN's bands with spin–orbit coupling", "program": "The DFT code and BoltzTraP2 26.3.1", "known_error": "In our only tests with gaps over 1 eV in r²SCAN, on three oxides and TiCoSb, whose gaps reach 2.2 eV, it fell short of all 14 measured coefficients, typically by a third."}, "notes": ["BoltzTraP2 interpolated the bands from 53 k-points that symmetry leaves distinct, and misses further points near the edges by about 3 meV.", "Each mass is that of one parabolic band with as many electrons and the same conductivity or Seebeck coefficient.", "The values without an axis are for grains of all orientations side by side.", "While one sign of carrier conducts, the coefficient depends on how the relaxation time changes with energy, and not on its length. The second set of values has scattering in proportion to the density of states, which in doped crystals missed measurements by more, nearly always falling short, and sometimes had the wrong sign.", "The highest power factor is sought among the dopings of 10¹⁷ to 10²¹ per cm³ that give the coefficient the carriers' own sign, and leave the Fermi level within 0.5 eV of the gap.", "Doping only moves the Fermi level in the static crystal's bands, which is crude at 10²¹ per cm³. Phonon drag and polarons are left out, and whether the crystal can be so doped or so heated isn't calculated.", "The remaining notes are on the crystal's structure and ground state.", "The gap in r²SCAN is typically 20 to 30% too narrow, by our tests."], "caution": "Some of these results are doubtful; see the notes after them.", "structure": {"cell": {"a": 5.11, "c": 11.698}, "sites": [["Ba", "2b", 0, 0, 0], ["Ge", "2c", "1/3", "2/3", 0.25], ["Te", "2d", "2/3", "1/3", 0.25], ["O", "12i", 0.0039, 0.3886, 0.1572]], "relaxed_in": "r²SCAN", "starting_structure": "a calculated one from the Alexandria database"}, "values": {"net_doping_per_cm3": [1e+18, 1e+19, 1e+20, 1e+21], "seebeck_coefficient_microvolt_per_K": {"300 K": [-404, -213, -73, null], "600 K": [-497, -302, -130, null], "900 K": [-553, -356, -173, null]}, "seebeck_coefficient_with_scattering_by_density_of_states_microvolt_per_K": {"300 K": [-353, -166, -44, null], "600 K": [-442, -248, -85, null], "900 K": [-494, -298, -118, null]}, "seebeck_coefficient_by_axis_microvolt_per_K": {"a": {"300 K": [-405, -214, -72, null], "600 K": [-498, -303, -129, null], "900 K": [-554, -358, -175, null]}, "c": {"300 K": [-400, -208, -76, null], "600 K": [-495, -300, -130, null], "900 K": [-548, -352, -166, null]}}, "conductivity_over_relaxation_time_1e18_per_ohm_m_s": {"300 K": [0.056, 0.55, 5.0, null], "600 K": [0.052, 0.52, 4.9, null], "900 K": [0.049, 0.48, 4.6, null]}, "conductivity_over_relaxation_time_by_axis_1e18_per_ohm_m_s": {"a": {"300 K": [0.063, 0.62, 5.8, null], "600 K": [0.059, 0.59, 5.6, null], "900 K": [0.056, 0.56, 5.3, null]}, "c": {"300 K": [0.041, 0.4, 3.5, null], "600 K": [0.037, 0.37, 3.4, null], "900 K": [0.035, 0.34, 3.2, null]}}, "fermi_level_above_the_conduction_band_bottom_eV": {"300 K": [-0.06, 0.01, 0.14, null], "600 K": [-0.17, -0.04, 0.13, null], "900 K": [-0.31, -0.12, 0.1, null]}, "conductivity_mass_in_electron_masses": {"300 K": [0.51, 0.51, 0.56, null], "600 K": [0.54, 0.55, 0.58, null], "900 K": [0.58, 0.58, 0.61, null]}, "seebeck_mass_in_electron_masses": {"300 K": [0.5, 0.5, 0.54, null], "600 K": [0.52, 0.52, 0.54, null], "900 K": [0.53, 0.53, 0.54, null]}, "highest_power_factor_over_relaxation_time_1e10_W_per_m_K2_s": {"300 K": 2.9, "600 K": 8.2, "900 K": 14}, "doping_at_that_power_factor_per_cm3": {"300 K": 3e+19, "600 K": 9e+19, "900 K": 2e+20}, "seebeck_coefficient_at_that_power_factor_microvolt_per_K": {"300 K": -128, "600 K": -134, "900 K": -144}, "gap_of_these_bands_eV": 3.94}, "ground_state": {"method": "r²SCAN", "program": "dft", "energy_above_hull_meV_per_atom": 0, "magnetic_order": "none"}, "notes_on_the_results": {"notes": ["The bands have a gap of 3.94 eV, against a gap of 3.95 eV without spin–orbit coupling.", "Within 0.3 eV of their bottom, the conduction bands have minima at Γ (one valley).", "A null Seebeck coefficient at one doping is where the Fermi level would lie over 0.5 eV beyond the gap, which wasn't calculated."]}, "run_times": {"this_property": ["r²SCAN+SOC single point with band energies, 2 runs (18 atoms, 48 k-points): 23 s (bands at 35 k-points) and 31 s (bands at 58 k-points) on 16 vCPUs (Intel Xeon).", "BoltzTraP2, band interpolation and Boltzmann transport (18 atoms, 20 bands, 53 irreducible k-points): 5 s on 4 vCPUs (AMD EPYC).", "BoltzTraP2, band interpolation and search for valleys (18 atoms, 20 bands, 53 irreducible k-points): 2 s on 4 vCPUs (AMD EPYC).", "Together these used 15 vCPU-minutes."]}}